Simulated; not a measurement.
{"formula": "Y3In3ZrTe8", "space_group": "R-3m", "property": "relaxed structure and formation energy", "method": {"name": "r²SCAN+rVV10", "program": "dft"}, "notes": ["A learned potential took the relaxation's first steps, and DFT finished it. No distortion of lower symmetry was looked for, except any that an order of spins or orbitals brings, so the crystal may be unstable against one.", "The values with spin–orbit coupling rest on a further run, with no atom moved. All the others leave it out.", "The hull is built from a list of measured and predicted phases of these elements, in the same method. Most of those were relaxed by a learned potential and then loosely by DFT, which in a few left the potential's cell as it was.", "In our tests the cohesive energies of 22 transition metals missed by 0.4 eV per atom on average, and a compound carries its elements' errors in proportion.", "A label such as Te1 counts that element's sites, in the structure's order.", "Our list of phases has no other structure of this formula, so none was compared."], "caution": "Some of these results are doubtful; see the notes after them.", "structure": {"cell": {"a": 8.588, "c": 23.885}, "sites": [["Y", "9d", 0.5, 0, 0.5], ["In", "9e", 0.5, 0, 0], ["Zr", "3b", 0, 0, 0.5], ["Te", "6c", 0, 0, 0.2418], ["Te", "18h", 0.1601, 0.8399, 0.5732]], "relaxed_in": "r²SCAN+rVV10", "before_relaxation": {"source": "a calculated one from the Alexandria database", "space_group": "R-3m", "cell": {"a": 8.646, "c": 24.389}, "sites": [["Y", "9d", 0.5, 0, 0.5], ["In", "9e", 0.5, 0, 0], ["Zr", "3b", 0, 0, 0.5], ["Te", "6c", 0, 0, 0.2408], ["Te", "18h", 0.1597, 0.8403, 0.5719]]}}, "values": {"formation_energy_eV_per_atom": -1.112, "energy_above_hull_meV_per_atom": 32, "cohesive_energy_eV_per_atom": 4.24, "band_gap_eV": 0.0, "states_at_fermi_level_per_eV_per_atom": 0.07, "unenhanced_sommerfeld_coefficient_mJ_per_K2_per_mol_of_atoms": 0.18, "density_g_per_cm3": 5.63, "volume_Å3_per_atom": 33.9, "magnetic_order": "none", "formation_energy_with_spin_orbit_eV_per_atom": -1.102, "band_gap_with_spin_orbit_eV": 0.0, "states_at_fermi_level_with_spin_orbit_per_eV_per_atom": 0.08, "dimensions_of_bonding": 3, "is_polar": false, "nearest_neighbours_Å": {"Zr–Te": 2.96, "Y–Te": 3.06, "In–Te": 3.3}, "neighbours": {"Y": "6 Te (2 at 3.06 and 4 at 3.08 Å) [YTe₆ octahedron, angles 87 to 93°]", "In": "6 Te (4 at 3.30 and 2 at 3.31 Å) [InTe₆ octahedron, angles 77 to 103°]", "Zr": "6 Te at 2.96 Å [ZrTe₆ octahedron]", "Te1": "3 Y at 3.06 Å and 3 In at 3.31 Å", "Te2": "1 Zr at 2.96 Å, 2 Y at 3.08 Å and 2 In at 3.30 Å"}, "lowest_mixture_of_other_formulas": [{"formula": "Y2Te3", "space_group": "Fddd", "share_of_atoms": 0.5, "formation_energy_eV_per_atom": -1.685, "structure_is_from": "the Materials Project"}, {"formula": "InTe", "space_group": "R3m", "share_of_atoms": 0.25, "formation_energy_eV_per_atom": -0.439, "structure_is_by_analogy": true}, {"formula": "ZrTe2", "space_group": "P-3m1", "share_of_atoms": 0.163, "formation_energy_eV_per_atom": -1.057, "structure_is_from": "the Materials Project"}, {"formula": "ZrIn6", "space_group": "P6_3/mmc", "share_of_atoms": 0.087, "formation_energy_eV_per_atom": -0.223, "structure_is_from": "our own calculations"}], "energy_above_that_mixture_meV_per_atom": 32}, "notes_on_the_results": {"notes": ["The states at the Fermi level are averaged over about 0.1 eV. Its bands overlap so little that this average may be what gives it most of them, so they and the Sommerfeld coefficient are only rough.", "Through its 6 Te, Y shares edges with 4 Y, 4 In and 2 Zr, and corners with 6 In. Through its 6 Te, In shares edges with 4 Y, 4 In and 2 Zr, and corners with 6 Y. Through its 6 Te, Zr shares edges with 6 Y and 6 In.", "The formation energy is relative to hcp Y (ferromagnetic in r²SCAN+rVV10, unlike the real metal; the moments lower that metal by about 40 meV per Y atom), fcc In, ω-Zr (lower in r²SCAN+rVV10 than its usual form) and trigonal Te.", "No lower state came from starting with parallel or opposed spins.", "It has no gap, as the valence and conduction bands overlap, by at least 0.14 eV.", "With spin–orbit coupling it has no gap, as the valence and conduction bands overlap by at least 0.14 eV. Without it there is none, as they overlap by at least 0.14 eV. The two overlaps come from different k-points, so a change in them needn't all be the coupling's.", "Its bands, in r²SCAN+rVV10, touch or overlap only slightly, and that functional can close a real gap."], "on_the_method": {"known_error": "On compounds with a large volume per atom in our tests, it missed measured formation enthalpies by 0.06 eV per atom and volumes by 1.7% on average. Its competing phases and elements may have used any of our builds. Put on one zero, their energies agreed within 0.13 meV per atom in nine of ten, but about one magnetic run in fifty ended in another state."}}, "run_times": {"relaxation_and_ground_state": ["The learned potential PET-MAD, first guess at the structure, which DFT may not use (15 atoms): 12 s on 4 vCPUs (AMD EPYC).", "r²SCAN+rVV10 single point, 2 runs (15 atoms): 17 s (4×4×4 k-mesh, light settings) and 22 s (25 k-points, spin-polarised) on 4 vCPUs (AMD EPYC).", "r²SCAN+rVV10 single point, 6 runs (spin-polarised, light settings): from 10 s (15 atoms, 4×4×4 k-mesh) to 41 s (30 atoms, 32 k-points) on 16 vCPUs (AMD EPYC), summing to 2.0 min.", "r²SCAN+rVV10 relaxation, 3 runs (15 atoms): from 14 s (50 k-points, 6 steps) to 18 s (108 k-points, 5 steps) on 16 vCPUs (AMD EPYC), summing to 47 s.", "r²SCAN+rVV10 single point with band energies, 4 runs (15 atoms, 108 k-points): from 12 s (bands at 15 k-points) to 31 s (bands at 190 k-points) on 16 vCPUs (AMD EPYC), summing to 72 s.", "r²SCAN+rVV10 single point with density of states (15 atoms, 50 k-points, 400-point k-mesh for the density of states): 33 s on 16 vCPUs (AMD EPYC).", "r²SCAN+rVV10+SOC single point with density of states (15 atoms, 50 k-points, 400-point k-mesh for the density of states): 5.3 min on 16 vCPUs (AMD EPYC).", "r²SCAN+rVV10+SOC single point with band energies (15 atoms, 50 k-points, bands at 12 k-points): 21 s on 16 vCPUs (AMD EPYC).", "Together these used 2.8 vCPU-hours."]}}